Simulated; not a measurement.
{"series": "dissociative adsorption, as the site's atoms change (reaction: Si₂H₆(g) → Si₂H₅* + H*; crystal: Si; face: (110); cover of the other sites: H; site: two bonded surface atoms)", "what_changes": "the site's atoms", "about": "These values are gathered from the members' own records, and the series may have further members that aren't given here. A pair of members is compared in the methods that have both. The methods disagree on it if two put it in opposite orders, each by more than any stated margin, and it's otherwise too close to tell if one is within that margin. Signs are counted likewise. A percentage is null where the mean size is within the margin. Agreement between methods doesn't show that they're right.", "quantities": [{"quantity": "the barrier from the lowest earlier minimum on the surface to the saddle, in eV", "methods_and_checks": ["Plane-wave PAW DFT on slabs in the DFT code, with no zero-point terms. A learned potential proposed the structures, r²SCAN+rVV10 converged them, and any other method is a single point on those. This sort of step missed our check against measurements. Against 3 measured activation energies of hydrides' and HCl's sticking on Si(001) and Ge(001), with zero-point terms added and the lowest of our mechanisms for each, r²SCAN+rVV10 was off by 0.33 eV on average (98% of their mean size), and too low in each. On the same structures the error was 0.26 eV (77%) in HSE06-D3(BJ), 0.21 eV (62%) in rev-vdW-DF2, 0.19 eV (57%) in RPBE. An apparent activation energy of sticking is only a rough measure of the saddle's energy from the gas. RPBE has no dispersion term, so can put a state that dispersion binds, as it does a large adsorbed molecule, far too high. The methods' agreement is therefore also counted without it. A value “on a cluster” is a hybrid's on the slab, corrected to the named method on a cluster that is cut from it, and so isn't independent of that hybrid's."], "members": [{"member": "at two bonded surface atoms (bare Ge and bare Ge)", "r²SCAN+rVV10": 0.61, "CCSD(T) on a cluster": 0.71, "HSE06-D3(BJ)": 0.65, "rev-vdW-DF2": 0.72, "RPBE": 0.71, "ωB97M-V on a cluster": 0.77}, {"member": "at two bonded surface atoms (bare Si and bare Ge)", "r²SCAN+rVV10": 0.35, "CCSD(T) on a cluster": 0.45, "HSE06-D3(BJ)": 0.37, "rev-vdW-DF2": 0.43, "RPBE": 0.39, "ωB97M-V on a cluster": 0.49}, {"member": "at two bonded surface atoms (bare Si and bare Si)", "r²SCAN+rVV10": 0.3, "CCSD(T) on a cluster": 0.4, "HSE06-D3(BJ)": 0.29, "rev-vdW-DF2": 0.35, "RPBE": 0.29, "ωB97M-V on a cluster": 0.41}], "agreement": {"margin": 0.03, "all methods but CCSD(T) on a cluster and RPBE and ωB97M-V on a cluster": {"on_each_member's_sign": {"agree": 3, "disagree": 0}, "on_each_pair's_order": {"agree": 3, "disagree": 0}}, "all methods": {"on_each_member's_sign": {"agree": 3, "disagree": 0}, "on_each_pair's_order": {"agree": 3, "disagree": 0}}, "HSE06-D3(BJ) against r²SCAN+rVV10": {"on_each_member's_sign": {"agree": 3, "disagree": 0}, "on_each_pair's_order": {"agree": 3, "disagree": 0}, "mean_difference": 0.0167, "mean_absolute_difference_as_percent_of_the_mean_size": 5.6, "mean_absolute_difference_in_changes_between_members_as_percent_of_their_mean_size": 16.1}, "rev-vdW-DF2 against r²SCAN+rVV10": {"on_each_member's_sign": {"agree": 3, "disagree": 0}, "on_each_pair's_order": {"agree": 3, "disagree": 0}, "mean_difference": 0.08, "mean_absolute_difference_as_percent_of_the_mean_size": 19.0, "mean_absolute_difference_in_changes_between_members_as_percent_of_their_mean_size": 19.4}, "CCSD(T) on a cluster against r²SCAN+rVV10": {"on_each_member's_sign": {"agree": 3, "disagree": 0}, "on_each_pair's_order": {"agree": 3, "disagree": 0}, "mean_difference": 0.1, "mean_absolute_difference_as_percent_of_the_mean_size": 23.8, "mean_absolute_difference_in_changes_between_members_as_percent_of_their_mean_size": 0.0}, "RPBE against r²SCAN+rVV10": {"on_each_member's_sign": {"agree": 3, "disagree": 0}, "on_each_pair's_order": {"agree": 3, "disagree": 0}, "mean_difference": 0.0433, "mean_absolute_difference_as_percent_of_the_mean_size": 11.9, "mean_absolute_difference_in_changes_between_members_as_percent_of_their_mean_size": 35.5}, "ωB97M-V on a cluster against r²SCAN+rVV10": {"on_each_member's_sign": {"agree": 3, "disagree": 0}, "on_each_pair's_order": {"agree": 3, "disagree": 0}, "mean_difference": 0.137, "mean_absolute_difference_as_percent_of_the_mean_size": 32.5, "mean_absolute_difference_in_changes_between_members_as_percent_of_their_mean_size": 16.1}}}, {"quantity": "the largest rise on the whole way from the reactants to the products, any desorption included, in eV", "methods_and_checks": ["Plane-wave PAW DFT on slabs in the DFT code, with no zero-point terms. A learned potential proposed the structures, r²SCAN+rVV10 converged them, and any other method is a single point on those. This sort of step missed our check against measurements. Against 3 measured activation energies of hydrides' and HCl's sticking on Si(001) and Ge(001), with zero-point terms added and the lowest of our mechanisms for each, r²SCAN+rVV10 was off by 0.33 eV on average (98% of their mean size), and too low in each. On the same structures the error was 0.26 eV (77%) in HSE06-D3(BJ), 0.21 eV (62%) in rev-vdW-DF2, 0.19 eV (57%) in RPBE. An apparent activation energy of sticking is only a rough measure of the saddle's energy from the gas. RPBE has no dispersion term, so can put a state that dispersion binds, as it does a large adsorbed molecule, far too high. The methods' agreement is therefore also counted without it. A value “on a cluster” is a hybrid's on the slab, corrected to the named method on a cluster that is cut from it, and so isn't independent of that hybrid's."], "members": [{"member": "at two bonded surface atoms (bare Ge and bare Ge)", "r²SCAN+rVV10": 0.61, "CCSD(T) on a cluster": 0.71, "HSE06-D3(BJ)": 0.65, "rev-vdW-DF2": 0.72, "RPBE": 0.95, "ωB97M-V on a cluster": 0.77}, {"member": "at two bonded surface atoms (bare Si and bare Ge)", "r²SCAN+rVV10": 0.35, "CCSD(T) on a cluster": 0.45, "HSE06-D3(BJ)": 0.37, "rev-vdW-DF2": 0.43, "RPBE": 0.62, "ωB97M-V on a cluster": 0.49}, {"member": "at two bonded surface atoms (bare Si and bare Si)", "r²SCAN+rVV10": 0.3, "CCSD(T) on a cluster": 0.4, "HSE06-D3(BJ)": 0.29, "rev-vdW-DF2": 0.35, "RPBE": 0.47, "ωB97M-V on a cluster": 0.41}], "agreement": {"margin": 0.03, "all methods but CCSD(T) on a cluster and RPBE and ωB97M-V on a cluster": {"on_each_member's_sign": {"agree": 3, "disagree": 0}, "on_each_pair's_order": {"agree": 3, "disagree": 0}}, "all methods": {"on_each_member's_sign": {"agree": 3, "disagree": 0}, "on_each_pair's_order": {"agree": 3, "disagree": 0}}, "HSE06-D3(BJ) against r²SCAN+rVV10": {"on_each_member's_sign": {"agree": 3, "disagree": 0}, "on_each_pair's_order": {"agree": 3, "disagree": 0}, "mean_difference": 0.0167, "mean_absolute_difference_as_percent_of_the_mean_size": 5.6, "mean_absolute_difference_in_changes_between_members_as_percent_of_their_mean_size": 16.1}, "rev-vdW-DF2 against r²SCAN+rVV10": {"on_each_member's_sign": {"agree": 3, "disagree": 0}, "on_each_pair's_order": {"agree": 3, "disagree": 0}, "mean_difference": 0.08, "mean_absolute_difference_as_percent_of_the_mean_size": 19.0, "mean_absolute_difference_in_changes_between_members_as_percent_of_their_mean_size": 19.4}, "CCSD(T) on a cluster against r²SCAN+rVV10": {"on_each_member's_sign": {"agree": 3, "disagree": 0}, "on_each_pair's_order": {"agree": 3, "disagree": 0}, "mean_difference": 0.1, "mean_absolute_difference_as_percent_of_the_mean_size": 23.8, "mean_absolute_difference_in_changes_between_members_as_percent_of_their_mean_size": 0.0}, "RPBE against r²SCAN+rVV10": {"on_each_member's_sign": {"agree": 3, "disagree": 0}, "on_each_pair's_order": {"agree": 3, "disagree": 0}, "mean_difference": 0.26, "mean_absolute_difference_as_percent_of_the_mean_size": 61.9, "mean_absolute_difference_in_changes_between_members_as_percent_of_their_mean_size": 54.8}, "ωB97M-V on a cluster against r²SCAN+rVV10": {"on_each_member's_sign": {"agree": 3, "disagree": 0}, "on_each_pair's_order": {"agree": 3, "disagree": 0}, "mean_difference": 0.137, "mean_absolute_difference_as_percent_of_the_mean_size": 32.5, "mean_absolute_difference_in_changes_between_members_as_percent_of_their_mean_size": 16.1}}}, {"quantity": "the saddle's energy from the gas, in eV", "methods_and_checks": ["Plane-wave PAW DFT on slabs in the DFT code, with no zero-point terms. A learned potential proposed the structures, r²SCAN+rVV10 converged them, and any other method is a single point on those. This sort of step missed our check against measurements. Against 3 measured activation energies of hydrides' and HCl's sticking on Si(001) and Ge(001), with zero-point terms added and the lowest of our mechanisms for each, r²SCAN+rVV10 was off by 0.33 eV on average (98% of their mean size), and too low in each. On the same structures the error was 0.26 eV (77%) in HSE06-D3(BJ), 0.21 eV (62%) in rev-vdW-DF2, 0.19 eV (57%) in RPBE. An apparent activation energy of sticking is only a rough measure of the saddle's energy from the gas. RPBE has no dispersion term, so can put a state that dispersion binds, as it does a large adsorbed molecule, far too high. The methods' agreement is therefore also counted without it. A value “on a cluster” is a hybrid's on the slab, corrected to the named method on a cluster that is cut from it, and so isn't independent of that hybrid's."], "members": [{"member": "at two bonded surface atoms (bare Ge and bare Ge)", "r²SCAN+rVV10": 0.19, "CCSD(T) on a cluster": 0.25, "HSE06-D3(BJ)": 0.07, "rev-vdW-DF2": 0.33, "RPBE": 0.95, "ωB97M-V on a cluster": 0.27}, {"member": "at two bonded surface atoms (bare Si and bare Ge)", "r²SCAN+rVV10": -0.12, "CCSD(T) on a cluster": -0.02, "HSE06-D3(BJ)": -0.24, "rev-vdW-DF2": 0.0, "RPBE": 0.62, "ωB97M-V on a cluster": -0.05}, {"member": "at two bonded surface atoms (bare Si and bare Si)", "r²SCAN+rVV10": -0.21, "CCSD(T) on a cluster": -0.11, "HSE06-D3(BJ)": -0.37, "rev-vdW-DF2": -0.13, "RPBE": 0.47, "ωB97M-V on a cluster": -0.16}], "agreement": {"margin": 0.03, "all methods but CCSD(T) on a cluster and RPBE and ωB97M-V on a cluster": {"on_each_member's_sign": {"agree": 2, "disagree": 0, "too_close_to_tell": 1}, "on_each_pair's_order": {"agree": 3, "disagree": 0}}, "all methods": {"on_each_member's_sign": {"agree": 1, "disagree": 2}, "on_each_pair's_order": {"agree": 3, "disagree": 0}}, "HSE06-D3(BJ) against r²SCAN+rVV10": {"on_each_member's_sign": {"agree": 3, "disagree": 0}, "on_each_pair's_order": {"agree": 3, "disagree": 0}, "mean_difference": -0.133, "mean_absolute_difference_as_percent_of_the_mean_size": 76.9, "mean_absolute_difference_in_changes_between_members_as_percent_of_their_mean_size": 10.0}, "rev-vdW-DF2 against r²SCAN+rVV10": {"on_each_member's_sign": {"agree": 2, "disagree": 0, "too_close_to_tell": 1}, "on_each_pair's_order": {"agree": 3, "disagree": 0}, "mean_difference": 0.113, "mean_absolute_difference_as_percent_of_the_mean_size": 65.4, "mean_absolute_difference_in_changes_between_members_as_percent_of_their_mean_size": 15.0}, "CCSD(T) on a cluster against r²SCAN+rVV10": {"on_each_member's_sign": {"agree": 2, "disagree": 0, "too_close_to_tell": 1}, "on_each_pair's_order": {"agree": 3, "disagree": 0}, "mean_difference": 0.0867, "mean_absolute_difference_as_percent_of_the_mean_size": 50.0, "mean_absolute_difference_in_changes_between_members_as_percent_of_their_mean_size": 10.0}, "RPBE against r²SCAN+rVV10": {"on_each_member's_sign": {"agree": 1, "disagree": 2}, "on_each_pair's_order": {"agree": 3, "disagree": 0}, "mean_difference": 0.727, "mean_absolute_difference_as_percent_of_the_mean_size": 419.2, "mean_absolute_difference_in_changes_between_members_as_percent_of_their_mean_size": 20.0}, "ωB97M-V on a cluster against r²SCAN+rVV10": {"on_each_member's_sign": {"agree": 3, "disagree": 0}, "on_each_pair's_order": {"agree": 3, "disagree": 0}, "mean_difference": 0.0667, "mean_absolute_difference_as_percent_of_the_mean_size": 38.5, "mean_absolute_difference_in_changes_between_members_as_percent_of_their_mean_size": 7.5}}}, {"quantity": "the adsorption energy, in eV", "methods_and_checks": ["Plane-wave PAW DFT on slabs in the DFT code, with no zero-point terms. A learned potential proposed the structures, r²SCAN+rVV10 converged them, and any other method is a single point on those. This sort of step missed our check against measurements. Against 3 measured activation energies of hydrides' and HCl's sticking on Si(001) and Ge(001), with zero-point terms added and the lowest of our mechanisms for each, r²SCAN+rVV10 was off by 0.33 eV on average (98% of their mean size), and too low in each. On the same structures the error was 0.26 eV (77%) in HSE06-D3(BJ), 0.21 eV (62%) in rev-vdW-DF2, 0.19 eV (57%) in RPBE. An apparent activation energy of sticking is only a rough measure of the saddle's energy from the gas. RPBE has no dispersion term, so can put a state that dispersion binds, as it does a large adsorbed molecule, far too high. The methods' agreement is therefore also counted without it. A value “on a cluster” is a hybrid's on the slab, corrected to the named method on a cluster that is cut from it, and so isn't independent of that hybrid's."], "members": [{"member": "at two bonded surface atoms (bare Ge and bare Ge)", "r²SCAN+rVV10": -0.41, "CCSD(T) on a cluster": -0.45, "HSE06-D3(BJ)": -0.58, "rev-vdW-DF2": -0.39, "RPBE": 0.24, "ωB97M-V on a cluster": -0.5}, {"member": "at two bonded surface atoms (bare Si and bare Ge)", "r²SCAN+rVV10": -0.47, "CCSD(T) on a cluster": -0.47, "HSE06-D3(BJ)": -0.61, "rev-vdW-DF2": -0.43, "RPBE": 0.23, "ωB97M-V on a cluster": -0.54}, {"member": "at two bonded surface atoms (bare Si and bare Si)", "r²SCAN+rVV10": -0.51, "CCSD(T) on a cluster": -0.51, "HSE06-D3(BJ)": -0.65, "rev-vdW-DF2": -0.48, "RPBE": 0.19, "ωB97M-V on a cluster": -0.57}], "agreement": {"margin": 0.03, "all methods but CCSD(T) on a cluster and RPBE and ωB97M-V on a cluster": {"on_each_member's_sign": {"agree": 3, "disagree": 0}, "on_each_pair's_order": {"agree": 2, "disagree": 0, "too_close_to_tell": 1}}, "all methods": {"on_each_member's_sign": {"agree": 0, "disagree": 3}, "on_each_pair's_order": {"agree": 1, "disagree": 0, "too_close_to_tell": 2}}, "HSE06-D3(BJ) against r²SCAN+rVV10": {"on_each_member's_sign": {"agree": 3, "disagree": 0}, "on_each_pair's_order": {"agree": 2, "disagree": 0, "too_close_to_tell": 1}, "mean_difference": -0.15, "mean_absolute_difference_as_percent_of_the_mean_size": 32.4, "mean_absolute_difference_in_changes_between_members_as_percent_of_their_mean_size": 30.0}, "rev-vdW-DF2 against r²SCAN+rVV10": {"on_each_member's_sign": {"agree": 3, "disagree": 0}, "on_each_pair's_order": {"agree": 3, "disagree": 0}, "mean_difference": 0.03, "mean_absolute_difference_as_percent_of_the_mean_size": 6.5, "mean_absolute_difference_in_changes_between_members_as_percent_of_their_mean_size": 20.0}, "CCSD(T) on a cluster against r²SCAN+rVV10": {"on_each_member's_sign": {"agree": 3, "disagree": 0}, "on_each_pair's_order": {"agree": 2, "disagree": 0, "too_close_to_tell": 1}, "mean_difference": -0.0133, "mean_absolute_difference_as_percent_of_the_mean_size": 2.9, "mean_absolute_difference_in_changes_between_members_as_percent_of_their_mean_size": 40.0}, "RPBE against r²SCAN+rVV10": {"on_each_member's_sign": {"agree": 0, "disagree": 3}, "on_each_pair's_order": {"agree": 2, "disagree": 0, "too_close_to_tell": 1}, "mean_difference": 0.683, "mean_absolute_difference_as_percent_of_the_mean_size": 147.5, "mean_absolute_difference_in_changes_between_members_as_percent_of_their_mean_size": 50.0}, "ωB97M-V on a cluster against r²SCAN+rVV10": {"on_each_member's_sign": {"agree": 3, "disagree": 0}, "on_each_pair's_order": {"agree": 2, "disagree": 0, "too_close_to_tell": 1}, "mean_difference": -0.0733, "mean_absolute_difference_as_percent_of_the_mean_size": 15.8, "mean_absolute_difference_in_changes_between_members_as_percent_of_their_mean_size": 30.0}}}, {"quantity": "the reaction energy, in eV", "methods_and_checks": ["Plane-wave PAW DFT on slabs in the DFT code, with no zero-point terms. A learned potential proposed the structures, r²SCAN+rVV10 converged them, and any other method is a single point on those. This sort of step missed our check against measurements. Against 3 measured activation energies of hydrides' and HCl's sticking on Si(001) and Ge(001), with zero-point terms added and the lowest of our mechanisms for each, r²SCAN+rVV10 was off by 0.33 eV on average (98% of their mean size), and too low in each. On the same structures the error was 0.26 eV (77%) in HSE06-D3(BJ), 0.21 eV (62%) in rev-vdW-DF2, 0.19 eV (57%) in RPBE. An apparent activation energy of sticking is only a rough measure of the saddle's energy from the gas. RPBE has no dispersion term, so can put a state that dispersion binds, as it does a large adsorbed molecule, far too high. The methods' agreement is therefore also counted without it. A value “on a cluster” is a hybrid's on the slab, corrected to the named method on a cluster that is cut from it, and so isn't independent of that hybrid's."], "members": [{"member": "at two bonded surface atoms (bare Ge and bare Ge)", "r²SCAN+rVV10": -1.89, "HSE06-D3(BJ)": -2.05, "rev-vdW-DF2": -1.56, "RPBE": -0.92}, {"member": "at two bonded surface atoms (bare Si and bare Ge)", "r²SCAN+rVV10": -2.21, "HSE06-D3(BJ)": -2.37, "rev-vdW-DF2": -1.92, "RPBE": -1.29}, {"member": "at two bonded surface atoms (bare Si and bare Si)", "r²SCAN+rVV10": -2.51, "HSE06-D3(BJ)": -2.64, "rev-vdW-DF2": -2.29, "RPBE": -1.68}], "agreement": {"margin": 0.03, "all methods but RPBE": {"on_each_member's_sign": {"agree": 3, "disagree": 0}, "on_each_pair's_order": {"agree": 3, "disagree": 0}}, "all methods": {"on_each_member's_sign": {"agree": 3, "disagree": 0}, "on_each_pair's_order": {"agree": 3, "disagree": 0}}, "HSE06-D3(BJ) against r²SCAN+rVV10": {"on_each_member's_sign": {"agree": 3, "disagree": 0}, "on_each_pair's_order": {"agree": 3, "disagree": 0}, "mean_difference": -0.15, "mean_absolute_difference_as_percent_of_the_mean_size": 6.8, "mean_absolute_difference_in_changes_between_members_as_percent_of_their_mean_size": 4.8}, "rev-vdW-DF2 against r²SCAN+rVV10": {"on_each_member's_sign": {"agree": 3, "disagree": 0}, "on_each_pair's_order": {"agree": 3, "disagree": 0}, "mean_difference": 0.28, "mean_absolute_difference_as_percent_of_the_mean_size": 12.7, "mean_absolute_difference_in_changes_between_members_as_percent_of_their_mean_size": 17.7}, "RPBE against r²SCAN+rVV10": {"on_each_member's_sign": {"agree": 3, "disagree": 0}, "on_each_pair's_order": {"agree": 3, "disagree": 0}, "mean_difference": 0.907, "mean_absolute_difference_as_percent_of_the_mean_size": 41.1, "mean_absolute_difference_in_changes_between_members_as_percent_of_their_mean_size": 22.6}}}]}